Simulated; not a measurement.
{"formula": "K2SeO4", "space_group": "Pnma", "property": "orbital make-up of the electronic states", "method": {"name": "r²SCAN, with Löwdin's projections of the states", "program": "our DFT code", "known_error": "In our tests on 61 crystals, our DFT code and VASP agreed within 0.05 eV on a centre and 1 point on a share nine times in ten, but another choice of orbitals often changes a share by 10 to 60% of itself, and typically moves a centre by 0.1 eV, or by 0.3 for an early metal's d and 0.7 for a metal's p."}, "notes": ["Our DFT code projects the states on free atoms' orbitals, made orthogonal by Löwdin's method, and our own script averages over energy, so counts and shares are approximate.", "A shell's centre is the mean energy of the middle 80% of its filled states, over all its element's atoms, and its marks are the means around their 10% and 90% points. Its count includes its share of the bonds, so a formally empty shell has one too.", "What a shell has below the lowest energy that is counted, as in the 2s bands of N, O and F, is left out, so its count can be short.", "Energies are from the valence-band top, and states are counted down to −12 eV, or −17 for K 3p. A shell may have gaps between its marks, so its centre is a mean and needn't be a level. Weight in a distant band can pull a mark far out, and the centre too.", "The shares of the highest filled and the lowest empty state are means over any states that are degenerate with them. Those within 0.3 eV can differ, since a flatter band nearby can outweigh that state.", "These states are calculated without spin–orbit coupling, which would split Se 4p.", "The remaining notes are on the crystal's structure and ground state.", "The gap in r²SCAN is typically 20 to 30% too narrow, by our tests."], "caution": "Some of these results are doubtful; see the notes after them.", "structure": {"cell": {"a": 7.628, "b": 5.954, "c": 10.422}, "sites": [["K", "4c", 0.0043, 0.25, 0.2055], ["K", "4c", 0.3353, 0.25, 0.9183], ["Se", "4c", 0.2774, 0.25, 0.5795], ["O", "4c", 0.192, 0.25, 0.4336], ["O", "4c", 0.4922, 0.25, 0.5738], ["O", "8d", 0.2068, 0.024, 0.655]], "relaxed_in": "r²SCAN", "starting_structure": "a measured one from the Crystallography Open Database"}, "values": {"filled_shells": {"K 3p": {"electrons_per_atom": 6.0, "centre_eV": -10.97, "lower_mark_eV": -11.3, "upper_mark_eV": -10.6}, "Se 4p": {"electrons_per_atom": 1.4, "centre_eV": -4.79, "lower_mark_eV": -4.9, "upper_mark_eV": -4.1}, "O 2p": {"electrons_per_atom": 5.0, "centre_eV": -1.71, "lower_mark_eV": -5.2, "upper_mark_eV": -0.2}}, "shares_within_0.3_eV_of_the_valence_band_top_percent": {"O 2p": 99, "the rest": 1}, "shares_within_0.3_eV_of_the_conduction_band_bottom_percent": {"O 2p": 26, "the rest": 73}, "shares_of_the_highest_filled_state_percent": {"O 2p": 99, "the rest": 1}, "shares_of_the_lowest_empty_state_percent": {"O 2p": 23, "the rest": 77}}, "ground_state": {"method": "r²SCAN", "program": "our DFT code", "energy_above_hull_meV_per_atom": 0, "magnetic_order": "none"}, "notes_on_the_results": {"notes": ["The highest energy at which K 3p holds most of the states is −10.50 eV, and the next band begins 1.55 eV above that.", "The rest of the states lies in shells that aren't named, such as most elements' outer s, or in no orbital, as between the atoms. At the conduction-band bottom it is so large that the named shells are a poor description. Most metals' empty p shells aren't projected on, so their neighbours' counts and shares take in part of that weight."]}, "run_times": {"this_property": ["Our DFT code, r²SCAN single point with density of states (28 atoms, 60 k-points, 480-point k-mesh for the density of states): 53 s on 16 vCPUs (AMD EPYC)."]}}